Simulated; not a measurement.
{"subject": "Diffusion of N along the Σ11 (332)[1-10] symmetric tilt boundary of W (bcc)", "series": ["Solutes and the host's own atoms diffusing along the Σ11 (332)[1-10] symmetric tilt boundary of W (bcc), in which the moving element changes", "Diffusion of N along grain boundaries of W (bcc), in which the boundary changes", "Diffusion of N along the Σ11 (332)[1-10] symmetric tilt boundary of metals, in which the host changes"], "method": "Plane-wave PAW r²SCAN, at a cutoff of 510 eV, with no spin–orbit coupling, zero-point energy, tunnelling or entropy. The periodic cell has 152 sites and one defect, 10.4 Å from its images. Its size is fixed, as are the atoms at its second boundary, 13.1 Å away. The perfect crystal's cell has 128 sites, and meshes that are about as dense. A learned potential proposed the defect's forms and the hops between them, some of several atoms at once, within about 4.5 Å of the boundary. An optimiser of ours then relaxed on r²SCAN's forces the forms that might be lowest, and the forms and saddles of the lowest routes, aiming at 0.03 eV/Å, on 4 k-points and with a Gaussian smearing of 0.25 eV. Those runs had no spin. Hops in which atoms pass from site to site in a ring round the cell were left out. Each relaxed hop was traced from end to end, in steps that move no atom by more than about 1 Å, so a short one may have no points but its ends and its top. No frequencies were calculated. Each energy is a single point on 21 k-points, with a search for lower electronic states, extrapolated from a smearing of 0.15 eV. There the program solves a few k-points and interpolates to the rest, and the search's trials take a coarser mesh. The other methods are such single points on r²SCAN's deciding structures, on 21 k-points, scaled to their own volume of W: PBEsol (480 eV, lengths × 0.9952) and RPBE (480 eV, lengths × 1.0091). Lengths, charges and moments are r²SCAN's. A route is a chain of hops that carries N on without end, at least partly along the named direction, and its migration barrier is its highest point over that defect's lowest form. Each activation energy counts from the lowest state in its own cell, so where the boundary binds the mover it can have a higher one than the crystal and still carry more. An activation energy adds the cost of forming that defect from the lowest state of N in the same cell, with the host's atoms taken from or given to the perfect crystal. N was made to travel only as an interstitial.", "known_errors": "In random cases without a gap, a second search, twice as hard and on another potential, changed the easiest direction's value by 0.03 eV on average (2% of the mean value), and by over 0.1 eV in 4 of 32, and the other direction's by 0.02 eV on average (1% of the mean value), and by over 0.1 eV in 3 of 32. In tests, mostly of metals' grain boundaries, a new search in a cell of about twice the area changed the easiest direction's value by 0.15 eV on average (8% of the mean value), and by over 0.1 eV in 7 of 12, and the other direction's by 0.13 eV on average (6% of the mean value), and by over 0.1 eV in 3 of 11. One ordered boundary or interface at 0 K isn't a real one, which is more disordered and has many routes.", "lab_check": "This sort missed its lab check, of activation energies in metals. Differences between guests in one metal were off by 0.41 eV, or 148% of their measured size. Differences between metals' self-diffusion were off by 0.50 eV, or 54% of their measured size. Most guests' measurements are of the triple product, which includes segregation, and were compared with the route's top over the guest in the perfect crystal. The median of three of our higher-energy boundaries stood for a polycrystal. Each was taken in its easiest direction, though a real polycrystal needs the harder ones too.", "clean_boundary": {"method": "r²SCAN", "crystal": "bcc", "sigma": 11, "disorientation_deg": 50.48, "energy_J_m2": 2.578, "excess_volume_A": 0.26, "work_of_separation_J_m2": 5.22, "roomiest_hole_radius_A": 2.06, "roomiest_hole_radius_in_the_bulk_A": 1.77, "repeat_in_coincidence_cells": 1, "found_by": "A search of 6,143 trials on interatomic potentials, ranked by the learned PET-MAD, varied the grains' slide, the boundary's number of atoms and its repeat, at the crystal's composition. r²SCAN relaxed the lowest candidates, and this is the lowest of those that ended soundly, or the simplest that ties with it. Another form lies within 3% of its energy."}, "in_the_perfect_crystal": [{"defect": "N on a site", "searched": {"PET-MAD": {"starts": 5, "forms": 1}, "r²SCAN": {"forms": 1}}, "forms": [{"form": "A", "N": {"neighbours_A": {"W": [2.04, 2.14, 2.14, 2.14, 2.15]}, "next_atom_beyond_those_A": 3.46, "Voronoi_volume_A3": 13.1, "from_the_nearest_W_site_A": 1.36, "Bader_charge_e": -1.5}, "over_the_lowest_form_eV": {"r²SCAN": 0.0}}], "lowest_form_over_the_lowest_state_of_N_here_eV": {"r²SCAN": 0.93, "PBEsol": 0.8, "RPBE": 0.73}}, {"defect": "N as an interstitial", "searched": {"PET-MAD": {"starts": 18, "forms": 1, "paths": 9}, "r²SCAN": {"forms": 1, "paths": 1}}, "forms": [{"form": "A", "N": {"neighbours_A": {"W": [1.91, 1.91, 2.21, 2.21, 2.21, 2.21]}, "next_atom_beyond_those_A": 3.56, "Voronoi_volume_A3": 9.4, "Bader_charge_e": -1.66}, "over_the_lowest_form_eV": {"r²SCAN": 0.0}}], "lowest_form_over_the_lowest_state_of_N_here_eV": {"r²SCAN": 0.0, "PBEsol": 0.0, "RPBE": 0.0}, "main_hops": [{"hop": 1, "between_forms": ["A", "A"], "atoms_that_move_A": [["N", 1.59]], "N_at_the_top": {"neighbours_A": {"W": [1.95, 1.95, 1.95, 1.95]}, "next_atom_beyond_those_A": 2.89, "Voronoi_volume_A3": 10.0, "Bader_charge_e": -1.54}, "top_over_its_two_ends_eV": {"r²SCAN": [0.82, 0.82]}, "top_over_the_lowest_form_eV": {"r²SCAN": 0.82}}], "lowest_route_in_any_direction": {"hops_in_a_repeat": 2, "repeat_A": 3.17, "highest_hop": 1, "migration_barrier_eV": {"r²SCAN": 0.82, "PBEsol": 0.76, "RPBE": 0.68}}}], "at_the_boundary": [{"defect": "N on a site", "searched": {"PET-MAD": {"starts": 22, "forms": 9}, "r²SCAN": {"forms": 1}}, "forms": [{"form": "A", "N": {"height_A": 0.65, "neighbours_A": {"W": [1.96, 1.97, 2.1, 2.1]}, "next_atom_beyond_those_A": 3.37, "Voronoi_volume_A3": 15.1, "from_the_nearest_W_site_A": 1.5, "Bader_charge_e": -1.43}, "over_the_lowest_form_eV": {"r²SCAN": 0.0}}], "lowest_form_over_the_lowest_state_of_N_here_eV": {"r²SCAN": 2.22, "PBEsol": 2.37, "RPBE": 2.05}}, {"defect": "N as an interstitial", "searched": {"PET-MAD": {"starts": 98, "forms": 38, "paths": 1119}, "r²SCAN": {"forms": 22, "paths": 23, "further_tops_looked_at": 39}}, "forms": [{"form": "A", "N": {"height_A": 0.65, "neighbours_A": {"W": [2.01, 2.07, 2.08, 2.08, 2.08]}, "next_atom_beyond_those_A": 3.39, "Voronoi_volume_A3": 11.1, "Bader_charge_e": -1.57}, "over_the_lowest_form_eV": {"r²SCAN": 0.0}}, {"form": "B", "N": {"height_A": 0.68, "neighbours_A": {"W": [2.07, 2.08, 2.15, 2.16, 2.17, 2.21]}, "next_atom_beyond_those_A": 3.44, "Voronoi_volume_A3": 10.3, "Bader_charge_e": -1.62}, "over_the_lowest_form_eV": {"r²SCAN": 0.34}}, {"form": "C", "N": {"height_A": 0.7, "neighbours_A": {"W": [2.08, 2.1, 2.14, 2.15, 2.17, 2.21]}, "next_atom_beyond_those_A": 3.38, "Voronoi_volume_A3": 10.3, "Bader_charge_e": -1.61}, "over_the_lowest_form_eV": {"r²SCAN": 0.4}}, {"form": "D", "N": {"height_A": 2.02, "neighbours_A": {"W": [2.06, 2.07, 2.13, 2.18, 2.19, 2.2]}, "next_atom_beyond_those_A": 3.46, "Voronoi_volume_A3": 10.3, "Bader_charge_e": -1.62}, "host_atoms_well_off_their_sites": 1, "over_the_lowest_form_eV": {"r²SCAN": 0.61}}, {"form": "E", "N": {"height_A": 2.01, "neighbours_A": {"W": [2.08, 2.09, 2.13, 2.15, 2.17, 2.23]}, "next_atom_beyond_those_A": 3.41, "Voronoi_volume_A3": 10.3, "Bader_charge_e": -1.62}, "over_the_lowest_form_eV": {"r²SCAN": 0.63}}, {"form": "F", "N": {"height_A": 2.02, "neighbours_A": {"W": [2.06, 2.07, 2.16, 2.17, 2.18, 2.19]}, "next_atom_beyond_those_A": 3.45, "Voronoi_volume_A3": 10.3, "Bader_charge_e": -1.62}, "host_atoms_well_off_their_sites": 1, "over_the_lowest_form_eV": {"r²SCAN": 0.66}}], "lowest_form_over_the_lowest_state_of_N_here_eV": {"r²SCAN": 0.0, "PBEsol": 0.0, "RPBE": 0.0}, "main_hops": [{"hop": 1, "between_forms": ["C", "B"], "atoms_that_move_A": [["W", 0.69]], "W_at_the_top": {"height_A": 0.6, "neighbours_A": {"W": [2.66, 2.67, 2.74, 2.92, 2.93, 2.98, 3.07, 3.11, 3.12, 3.15, 3.24]}, "next_atom_beyond_those_A": 3.35, "Voronoi_volume_A3": 18.4, "Bader_charge_e": 0.14}, "top_over_its_two_ends_eV": {"r²SCAN": [0.06, 0.13]}, "top_over_the_lowest_form_eV": {"r²SCAN": 0.46}}, {"hop": 2, "between_forms": ["F", "D"], "atoms_that_move_A": [["W", 0.64]], "W_at_the_top": {"height_A": 0.63, "neighbours_A": {"W": [2.65, 2.67, 2.84, 2.91, 2.96, 2.97, 2.99, 3.03, 3.15, 3.22, 3.28]}, "next_atom_beyond_those_A": 3.45, "Voronoi_volume_A3": 18.5, "Bader_charge_e": 0.1}, "top_over_its_two_ends_eV": {"r²SCAN": [0.04, 0.08]}, "top_over_the_lowest_form_eV": {"r²SCAN": 0.7}}, {"hop": 3, "between_forms": ["A", "B"], "atoms_that_move_A": [["N", 1.81]], "N_at_the_top": {"height_A": 0.14, "neighbours_A": {"W": [1.92, 1.97, 2.23, 2.32]}, "next_atom_beyond_those_A": 2.69, "Voronoi_volume_A3": 11.9, "Bader_charge_e": -1.45}, "top_over_its_two_ends_eV": {"r²SCAN": [1.54, 1.21]}, "top_over_the_lowest_form_eV": {"r²SCAN": 1.54}}, {"hop": 4, "between_forms": ["C", "A"], "atoms_that_move_A": [["N", 1.93]], "N_at_the_top": {"height_A": 0.7, "neighbours_A": {"W": [1.95, 1.96, 2.02]}, "next_atom_beyond_those_A": 2.57, "Voronoi_volume_A3": 11.5, "Bader_charge_e": -1.42}, "top_over_its_two_ends_eV": {"r²SCAN": [1.29, 1.69]}, "top_over_the_lowest_form_eV": {"r²SCAN": 1.69}}, {"hop": 5, "between_forms": ["E", "D"], "atoms_that_move_A": [["N", 1.74]], "N_at_the_top": {"height_A": 2.04, "neighbours_A": {"W": [1.99, 2.01, 2.01]}, "next_atom_beyond_those_A": 2.62, "Voronoi_volume_A3": 11.6, "Bader_charge_e": -1.4}, "top_over_its_two_ends_eV": {"r²SCAN": [1.34, 1.35]}, "top_over_the_lowest_form_eV": {"r²SCAN": 1.97}}, {"hop": 6, "between_forms": ["F", "E"], "atoms_that_move_A": [["N", 2.75]], "N_at_the_top": {"height_A": 1.2, "neighbours_A": {"W": [1.95, 1.95, 2.1, 2.2, 2.24]}, "next_atom_beyond_those_A": 2.83, "Voronoi_volume_A3": 10.8, "Bader_charge_e": -1.56}, "top_over_its_two_ends_eV": {"r²SCAN": [1.72, 1.76]}, "top_over_the_lowest_form_eV": {"r²SCAN": 2.38}}], "lowest_route_along_[1-10]": {"hops_in_a_repeat": 3, "repeat_A": {"[1-10]": 4.48, "[11-3]": 0.0}, "highest_hop": 6, "migration_barrier_eV": {"r²SCAN": 2.38, "PBEsol": 2.41, "RPBE": 2.22}}, "lowest_route_along_[11-3]": {"hops_in_a_repeat": 6, "repeat_A": {"[1-10]": 0.0, "[11-3]": 5.25}, "highest_hop": 4, "migration_barrier_eV": {"r²SCAN": 1.69, "PBEsol": 1.69, "RPBE": 1.59}}}], "result": {"in the perfect crystal": {"carried_in_r²SCAN_by": "N as an interstitial", "activation_energy_eV": {"r²SCAN": 0.82, "PBEsol": 0.76, "RPBE": 0.68}}, "along [1-10]": {"carried_in_r²SCAN_by": "N as an interstitial", "activation_energy_eV": {"r²SCAN": 2.38, "PBEsol": 2.41, "RPBE": 2.22}}, "along [11-3]": {"carried_in_r²SCAN_by": "N as an interstitial", "activation_energy_eV": {"r²SCAN": 1.69, "PBEsol": 1.69, "RPBE": 1.59}}, "segregation_energy_eV_negative_if_bound": {"r²SCAN": -3.21, "PBEsol": -3.17, "RPBE": -3.03}, "easiest_top_over_the_lowest_state_in_the_perfect_crystal_eV": {"r²SCAN": -1.52, "PBEsol": -1.47, "RPBE": -1.44}, "easiest_direction_less_the_perfect_crystal_eV": {"r²SCAN": 0.87, "PBEsol": 0.93, "RPBE": 0.91}, "agreement": "The methods agree on the sign. In r²SCAN, PBEsol and RPBE the activation energy is higher along the boundary. They span 0.06 eV, or 6% of the largest.", "with_the_segregation_energy_counted": {"about": "That difference plus the segregation energy is the change in the activation energy of the flux of N, while it's dilute and in equilibrium with the perfect crystal. A strongly bound one soon fills its sites, and then gains less.", "easiest_direction_less_the_perfect_crystal_eV": {"r²SCAN": -2.34, "PBEsol": -2.23, "RPBE": -2.12}, "agreement": "The methods agree on the sign. In r²SCAN, PBEsol and RPBE that flux has a lower activation energy along the boundary. They span 0.22 eV, or 9% of the largest."}, "log10_rates": {"about": "The common logarithm of (kT/h) exp(−E/kT), per second, with that activation energy as E. The prefactor is assumed, and entropies and correlation are left out, so it may be off by a few powers of ten.", "at_100_C": {"easiest direction": {"r²SCAN": -9.9, "PBEsol": -9.9, "RPBE": -8.6, "spread": 1.3}, "perfect crystal": {"r²SCAN": 1.8, "PBEsol": 2.6, "RPBE": 3.7, "spread": 1.9}}, "at_400_C": {"easiest direction": {"r²SCAN": 0.5, "PBEsol": 0.5, "RPBE": 1.2, "spread": 0.7}, "perfect crystal": {"r²SCAN": 7.0, "PBEsol": 7.5, "RPBE": 8.1, "spread": 1.1}}}}, "structures": {"of": "N as an interstitial, at the boundary, relaxed in r²SCAN", "cell_A": [[8.9633, 5.2552, 0.0], [-8.9633, 5.2552, 0.0], [0.0, 0.0, 26.1958]], "boundary_at_z_A": 13.1, "symbols": "W W W W W W W W W W W W W W W W W W W W W W W W W W W W W W W W W W W W W W W W W W W W W W W W W W W W W W W W W W W W W W W W W W W W W W W W W W W W W W W W W W W W W W W W W W W W W W W W W W W W W W W W W W W W W W W W W W W W W W W W W W W W W W W W W W W W W W W W W W W W W W W W W W W W W W W W N", "lowest_form_A": [[-4.38, 6.34, 0.64], [-2.14, 10.18, 1.0], [-4.33, 8.73, 1.9], [-0.15, 6.1, 24.29], [-2.34, 7.55, 25.2], [-0.1, 8.97, 25.56], [0.1, 1.09, 0.64], [2.34, 4.92, 1.0], [0.15, 3.47, 1.9], [4.33, 0.84, 24.29], [2.14, 2.29, 25.2], [4.38, 3.71, 25.56], [0.1, 6.34, 0.64], [2.34, 10.18, 1.0], [0.15, 8.73, 1.9], [4.33, 6.1, 24.29], [2.14, 7.55, 25.2], [4.38, 8.97, 25.56], [4.59, 6.34, 0.64], [6.82, 10.18, 1.0], [4.64, 8.73, 1.9], [8.81, 6.1, 24.29], [6.62, 7.55, 25.2], [8.86, 8.97, 25.56], [-2.1, 7.29, 2.47], [-4.36, 5.86, 3.19], [-2.11, 9.68, 3.82], [-4.36, 8.25, 4.53], [-2.12, 6.82, 5.18], [-4.37, 5.39, 5.86], [-2.13, 9.21, 6.54], [-4.38, 7.78, 7.21], [-2.14, 6.35, 7.89], [-4.39, 10.17, 8.54], [-2.15, 8.74, 9.25], [-4.41, 7.31, 9.88], [-2.17, 5.87, 10.57], [-4.41, 9.69, 11.18], [-2.19, 8.26, 11.99], [-4.45, 6.8, 12.45], [-0.07, 9.38, 13.73], [-2.27, 6.08, 13.89], [-0.03, 7.01, 15.05], [-2.34, 8.45, 15.59], [-0.08, 9.88, 16.31], [-2.34, 6.07, 16.95], [-0.1, 7.51, 17.66], [-2.35, 8.94, 18.3], [-0.11, 10.37, 18.98], [-2.36, 6.56, 19.66], [-0.12, 7.99, 20.34], [-2.37, 9.42, 21.02], [-0.13, 5.61, 21.66], [-2.38, 7.04, 22.38], [-0.13, 8.47, 23.01], [-2.38, 9.91, 23.73], [2.38, 2.04, 2.46], [0.12, 0.6, 3.19], [2.37, 4.42, 3.82], [0.12, 3.0, 4.53], [2.36, 1.56, 5.18], [0.12, 0.13, 5.86], [2.35, 3.96, 6.54], [0.1, 2.52, 7.21], [2.33, 1.09, 7.89], [0.1, 4.91, 8.55], [2.33, 3.49, 9.26], [0.08, 2.06, 9.89], [2.31, 0.63, 10.61], [0.09, 4.45, 11.2], [2.26, 2.99, 12.09], [0.03, 1.56, 12.46], [4.42, 4.13, 13.73], [2.21, 0.26, 14.05], [4.34, 1.75, 15.02], [2.13, 3.2, 15.56], [4.37, 4.63, 16.3], [2.13, 0.81, 16.94], [4.37, 2.25, 17.65], [2.13, 3.68, 18.3], [4.37, 5.12, 18.98], [2.12, 1.3, 19.66], [4.36, 2.73, 20.33], [2.12, 4.17, 21.01], [4.36, 0.35, 21.66], [2.11, 1.78, 22.38], [4.35, 3.22, 23.01], [2.1, 4.66, 23.73], [2.38, 7.29, 2.46], [0.12, 5.86, 3.19], [2.37, 9.68, 3.82], [0.12, 8.25, 4.53], [2.36, 6.82, 5.18], [0.11, 5.39, 5.86], [2.35, 9.21, 6.54], [0.1, 7.78, 7.22], [2.34, 6.35, 7.89], [0.1, 10.17, 8.54], [2.32, 8.74, 9.26], [0.09, 7.31, 9.89], [2.32, 5.88, 10.62], [0.09, 9.7, 11.19], [2.31, 8.25, 12.08], [0.04, 6.82, 12.47], [4.61, 9.36, 13.76], [2.15, 5.54, 14.07], [4.38, 6.98, 15.02], [2.18, 8.46, 15.55], [4.38, 9.9, 16.33], [2.15, 6.06, 16.94], [4.38, 7.5, 17.65], [2.14, 8.94, 18.3], [4.36, 10.37, 18.99], [2.13, 6.55, 19.66], [4.36, 7.99, 20.34], [2.12, 9.42, 21.01], [4.35, 5.61, 21.66], [2.1, 7.04, 22.38], [4.35, 8.47, 23.01], [2.1, 9.91, 23.73], [6.86, 7.29, 2.47], [4.6, 5.86, 3.19], [6.85, 9.68, 3.82], [4.6, 8.25, 4.53], [6.84, 6.82, 5.18], [4.6, 5.38, 5.86], [6.83, 9.21, 6.53], [4.58, 7.78, 7.21], [6.82, 6.34, 7.89], [4.57, 10.17, 8.54], [6.81, 8.74, 9.24], [4.56, 7.3, 9.88], [6.8, 5.87, 10.59], [4.52, 9.7, 11.16], [6.75, 8.26, 11.97], [4.53, 6.8, 12.44], [8.76, 9.36, 13.77], [6.65, 5.56, 14.12], [8.89, 6.96, 15.04], [6.64, 8.45, 15.64], [8.88, 9.9, 16.34], [6.62, 6.06, 16.94], [8.86, 7.5, 17.66], [6.61, 8.94, 18.32], [8.86, 10.37, 18.99], [6.6, 6.55, 19.66], [8.84, 7.99, 20.34], [6.6, 9.43, 21.02], [8.84, 5.61, 21.66], [6.59, 7.04, 22.38], [8.84, 8.47, 23.01], [6.58, 9.91, 23.74], [-2.28, 4.07, 13.75]], "top_of_the_easiest_route_A": [[-4.38, 6.34, 0.64], [-2.14, 10.18, 1.0], [-4.33, 8.73, 1.9], [-0.15, 6.1, 24.29], [-2.34, 7.55, 25.2], [-0.1, 8.97, 25.56], [0.1, 1.09, 0.64], [2.34, 4.92, 1.0], [0.15, 3.47, 1.9], [4.33, 0.84, 24.29], [2.14, 2.29, 25.2], [4.38, 3.71, 25.56], [0.1, 6.34, 0.64], [2.34, 10.18, 1.0], [0.15, 8.73, 1.9], [4.33, 6.1, 24.29], [2.14, 7.55, 25.2], [4.38, 8.97, 25.56], [4.59, 6.34, 0.64], [6.82, 10.18, 1.0], [4.64, 8.73, 1.9], [8.81, 6.1, 24.29], [6.62, 7.55, 25.2], [8.86, 8.97, 25.56], [-2.1, 7.29, 2.46], [-4.36, 5.85, 3.19], [-2.1, 9.67, 3.81], [-4.36, 8.24, 4.53], [-2.12, 6.81, 5.18], [-4.36, 5.37, 5.86], [-2.12, 9.2, 6.53], [-4.37, 7.76, 7.21], [-2.13, 6.32, 7.88], [-4.39, 10.15, 8.54], [-2.14, 8.73, 9.2], [-4.4, 7.28, 9.87], [-2.15, 5.84, 10.58], [-4.4, 9.67, 11.17], [-2.21, 8.21, 11.89], [-4.45, 6.78, 12.44], [-0.08, 9.42, 13.76], [-2.34, 5.59, 14.12], [-0.08, 7.0, 15.04], [-2.35, 8.47, 15.68], [-0.09, 9.93, 16.34], [-2.36, 6.08, 16.95], [-0.12, 7.52, 17.66], [-2.37, 8.96, 18.36], [-0.12, 10.39, 19.0], [-2.37, 6.56, 19.67], [-0.13, 8.0, 20.34], [-2.37, 9.43, 21.02], [-0.13, 5.62, 21.66], [-2.38, 7.04, 22.38], [-0.13, 8.48, 23.01], [-2.38, 9.91, 23.74], [2.38, 2.03, 2.46], [0.13, 0.6, 3.19], [2.38, 4.42, 3.82], [0.13, 2.99, 4.53], [2.36, 1.55, 5.18], [0.12, 0.12, 5.86], [2.36, 3.94, 6.54], [0.11, 2.51, 7.21], [2.35, 1.07, 7.89], [0.1, 4.89, 8.54], [2.34, 3.46, 9.26], [0.1, 2.03, 9.89], [2.33, 0.6, 10.62], [0.09, 4.41, 11.19], [2.29, 2.97, 12.09], [0.04, 1.53, 12.45], [4.45, 4.13, 13.75], [2.18, 0.35, 14.11], [4.34, 1.75, 15.02], [2.14, 3.22, 15.58], [4.37, 4.65, 16.31], [2.13, 0.84, 16.94], [4.37, 2.26, 17.66], [2.12, 3.7, 18.3], [4.35, 5.14, 18.99], [2.11, 1.31, 19.66], [4.34, 2.74, 20.34], [2.11, 4.18, 21.01], [4.35, 0.36, 21.66], [2.1, 1.79, 22.38], [4.35, 3.22, 23.01], [2.1, 4.66, 23.73], [2.38, 7.29, 2.46], [0.13, 5.85, 3.19], [2.38, 9.67, 3.82], [0.13, 8.24, 4.53], [2.36, 6.81, 5.18], [0.12, 5.37, 5.86], [2.36, 9.2, 6.54], [0.12, 7.76, 7.21], [2.35, 6.33, 7.89], [0.11, 10.15, 8.53], [2.35, 8.72, 9.26], [0.1, 7.29, 9.87], [2.32, 5.86, 10.62], [0.11, 9.67, 11.16], [2.3, 8.21, 12.1], [0.04, 6.78, 12.46], [4.4, 9.41, 13.74], [2.19, 5.55, 14.08], [4.36, 7.03, 15.0], [2.13, 8.48, 15.57], [4.37, 9.9, 16.31], [2.12, 6.09, 16.93], [4.36, 7.51, 17.64], [2.12, 8.95, 18.3], [4.36, 10.38, 18.98], [2.11, 6.56, 19.66], [4.35, 8.0, 20.34], [2.11, 9.43, 21.02], [4.35, 5.62, 21.66], [2.1, 7.04, 22.38], [4.35, 8.48, 23.01], [2.1, 9.91, 23.73], [6.86, 7.29, 2.46], [4.61, 5.85, 3.19], [6.86, 9.67, 3.82], [4.61, 8.24, 4.53], [6.84, 6.81, 5.18], [4.6, 5.38, 5.86], [6.84, 9.19, 6.54], [4.59, 7.76, 7.22], [6.83, 6.33, 7.89], [4.58, 10.14, 8.54], [6.82, 8.71, 9.26], [4.57, 7.29, 9.89], [6.81, 5.85, 10.6], [4.58, 9.66, 11.18], [6.78, 8.21, 12.07], [4.55, 6.78, 12.46], [8.88, 9.41, 13.74], [6.62, 5.67, 14.16], [8.85, 7.03, 15.0], [6.61, 8.48, 15.58], [8.86, 9.9, 16.3], [6.6, 6.08, 16.95], [8.84, 7.52, 17.65], [6.6, 8.95, 18.3], [8.84, 10.39, 18.98], [6.59, 6.57, 19.66], [8.83, 8.0, 20.34], [6.59, 9.43, 21.02], [8.83, 5.62, 21.66], [6.58, 7.04, 22.38], [8.83, 8.48, 23.01], [6.58, 9.91, 23.73], [-1.83, 8.41, 13.79]]}, "run_times": ["search for forms and paths on the learned potential PET-MAD, 20 runs (128 to 153 atoms): 2 to 1,926 s each on 8 vCPUs (AMD EPYC, Intel Xeon).", "search for forms and paths on the learned potential PET-MAD (153 atoms): 5,315 s on 16 vCPUs (AMD EPYC).", "force constants on the learned potential PET-MAD, from which DFT's optimiser starts, 16 runs (152 to 153 atoms): 36 to 156 s each on 8 vCPUs (AMD EPYC, Intel Xeon).", "r²SCAN relaxations of forms, paths and saddles in the DFT code, 21 runs (152 to 153 atoms): 19 to 323 s each on one H100.", "r²SCAN single point, with a search for lower electronic states, in the DFT code, 17 runs (128 to 153 atoms): 38 to 54 s each on one H100.", "PBEsol stresses of the perfect crystal, for its lattice, in the DFT code (1 atoms): 4 s on 16 vCPUs (AMD EPYC).", "PBEsol single point, with a search for lower electronic states, in the DFT code, 7 runs (129 to 153 atoms): 16 to 30 s each on one H100.", "RPBE stresses of the perfect crystal, for its lattice, in the DFT code (1 atoms): 5 s on 16 vCPUs (AMD EPYC).", "RPBE single point, with a search for lower electronic states, in the DFT code, 7 runs (129 to 153 atoms): 18 to 31 s each on one H100.", "r²SCAN relaxations of forms, paths and saddles in the DFT code, 3 runs (128 to 129 atoms): 402 to 772 s each on 8 vCPUs (AMD EPYC 9755).", "PBEsol single point, with a search for lower electronic states, in the DFT code, 2 runs (128 atoms): 151 to 224 s each on 16 vCPUs (Intel Xeon, Intel Xeon 6975P-C).", "RPBE single point, with a search for lower electronic states, in the DFT code, 2 runs (128 atoms): 161 to 292 s each on 16 vCPUs (Intel Xeon, Intel Xeon 6975P-C).", "r²SCAN single point, with a search for lower electronic states, in the DFT code (128 atoms): 710 s on 16 vCPUs (Intel Xeon)."]}